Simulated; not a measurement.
{"formula": "K3U2VTe6", "space_group": "C2/m", "property": "electric field gradients and quadrupole couplings", "method": {"name": "r²SCAN+rVV10", "program": "dft", "known_error": "In our tests on 74 crystals, none a known magnet or with a U, 83 quadrupole couplings lay typically 10% from the measured ones, but small ones can be far off, and in four salts with nearly degenerate d orbitals Fe's Mössbauer splittings were mostly 1.6 to 3 times too large."}, "notes": ["The gradients are for atoms at rest. Vzz is the tensor's principal value of largest size. A coupling is the size of eQVzz/h, for the isotope's tabulated quadrupole moment Q (Stone, IAEA, INDC(NDS)-0833, 2021). A site's number counts its element's sites in the structure's order.", "Spin–orbit coupling is left out, which can move the gradients at and beside U and Te. In our tests it moved some heavy elements' by next to nothing, and Bi's in Bi₂Se₃ by over half.", "The gradients are those of the magnetic state, whose order, uneven filling of the orbitals or slight distortion can give a site a gradient or an asymmetry that the structure's symmetry forbids. Where it makes a site's atoms differ, the largest is given. An NQR line leaves out the hyperfine field of that order, which would split it.", "The remaining notes are on the crystal's structure and ground state.", "A partly filled 5f shell has several states in r²SCAN, and a calculation can end in one that is up to 0.1 eV per atom above the lowest, with another gap and another ranking of the magnetic orders.", "The ground state's moments on uranium are the spins alone, without the orbital moments that spin–orbit coupling brings. The real moments on uranium, and their order, may be quite different, or they may vanish.", "The ground state's two gaps alone don't show whether spin–orbit coupling has inverted the bands.", "r²SCAN+rVV10 can choose the wrong magnetic order, or give one to a crystal that really has none."], "caution": "The crystal's structure or ground state is in some doubt; see the notes after the results.", "structure": {"cell": {"a": 7.725, "b": 13.135, "c": 8.504, "beta": 107.42}, "sites": [["K", "2a", 0, 0, 0], ["K", "4g", 0, 0.3284, 0], ["U", "4h", 0, 0.1674, 0.5], ["V", "2d", 0, 0.5, 0.5], ["Te", "4i", 0.2517, 0, 0.7071], ["Te", "8j", 0.2264, 0.342, 0.708]], "relaxed_in": "r²SCAN+rVV10", "starting_structure": "a calculated one from the Alexandria database"}, "values": {"sites": {"K1": {"Vzz_1e21_V_per_m2": -1.28, "asymmetry": 0.32, "isotope": "39K", "quadrupole_coupling_size_MHz": 1.87, "highest_NQR_line_MHz": 0.949}, "K2": {"Vzz_1e21_V_per_m2": -1.14, "asymmetry": 0.16, "isotope": "39K", "quadrupole_coupling_size_MHz": 1.66, "highest_NQR_line_MHz": 0.835}, "U": {"Vzz_1e21_V_per_m2": null}, "V": {"Vzz_1e21_V_per_m2": -1.37, "asymmetry": 0.48, "Vzz_axis": "at 55° to its shortest bond (to Te)", "isotope": "51V", "quadrupole_coupling_size_MHz": 1.72, "highest_NQR_line_MHz": 0.36}, "Te1": {"Vzz_1e21_V_per_m2": 7.57, "asymmetry": 0.45}, "Te2": {"Vzz_1e21_V_per_m2": 8.79, "asymmetry": 0.27}}}, "ground_state": {"method": "r²SCAN+rVV10", "program": "dft", "energy_above_hull_meV_per_atom": 11, "magnetic_order": "ferromagnetic", "kind_of_order_is_decided_in_this_method": false}, "notes_on_the_results": {"notes": ["In 10²¹ V/m², Vzz comes out as −2.66 (asymmetry 0.79) at U. That isn't given as a value, since the f shell may be partly filled, and this calculation can't be relied on for which of its orbitals are filled.", "By Löwdin's projections, V's d orbitals hold 3.74 electrons, and dxy + dx²−y² − (dxz + dyz)/2 − dz² is −0.07, with z along the axis of Vzz. These counts move charge from anions to cations, so they compare only between sites with like neighbours, and to about 0.03 electron. A positive imbalance makes Vzz more positive, but uneven p orbitals, which aren't counted, often outweigh it.", "The remaining notes are on the crystal's structure and ground state.", "The magnetic order is undecided, since the lowest states are too close to rank with confidence.", "Calculated moments can open a gap as narrow as this crystal's in one that is really a metal, as r²SCAN's do in TaSe₂, though a real gap may also be wider."]}, "run_times": {"this_property": ["r²SCAN+rVV10 single point with electric field gradients (12 atoms, 100 k-points, spin-polarised): 10 min on 16 vCPUs (Intel Xeon).", "r²SCAN+rVV10 single point (12 atoms, 100 k-points, spin-polarised): 8.6 min on 16 vCPUs (Intel Xeon).", "Together these used 5.1 vCPU-hours."]}}